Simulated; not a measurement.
{"formula": "TbPt4In", "space_group": "F-43m", "property": "surface energy and work function", "of": {"face": "(1 1 1)", "terminations": ["half a plane of In, with Pt at 0.54 Å beneath it as cut", "half a plane of In, with 3 Pt at 1.64 Å beneath it as cut"]}, "method": {"name": "r²SCAN on a slab", "program": "our DFT code", "known_error": "In our r²SCAN tests, work functions were 0.2 eV too low on average and up to 0.7 (37 faces of 16 crystals), and five elements' mean surface energies within 21% of measurement; compounds' are untested."}, "notes": ["The surface stress is rough: in our test on one face of a metal, it went from 0.8 to 1.9 N/m with the mesh and the thickness.", "The cut leaves half of one plane on each side, and a face that ends in a whole plane can have very different values.", "The cut breaks 24.1 Pt–In (3.15 Å), 12.0 Pt–Pt (2.67 Å), 12.0 Tb–Pt (3.15 Å) and 8.0 Tb–In (3.29 Å) bonds per nm², for the two new faces together.", "The slab's two sides differ, so its energy and stress are their means, and any pair of numbers is in the order of the terminations.", "The slab is bare and stoichiometric. A learned potential (PET-OMat) chose its cut and starting positions, from which r²SCAN relaxed it, with its middle held. A reconstruction may have been missed, and no other thickness was tried.", "The values leave out spin–orbit coupling.", "The remaining notes are on the crystal's structure and ground state.", "Tb is calculated as trivalent, with its 4f electrons held in the core, so their moment and levels are left out. Its PAW file is pslibrary's, regenerated with an added f projector that was set by agreement with VASP.", "The ground state's values with spin–orbit coupling are our DFT code's without it, plus the changes that VASP finds in r²SCAN, since our DFT code can't add it with our PAW files that hold 4f electrons in the core."], "structure": {"cell": {"a": 7.589}, "sites": [["Tb", "4a", 0, 0, 0], ["Pt", "16e", 0.6246, 0.6246, 0.6246], ["In", "4c", 0.25, 0.25, 0.25]], "relaxed_in": "r²SCAN", "starting_structure": "a calculated one from the Materials Project", "slab": {"atoms": 48, "thickness_A": 17.5, "surface_cell": {"a": 5.37, "b": 9.29, "gamma": 90.0}}}, "values": {"mean_surface_energy_J_per_m2": 1.4, "work_function_eV": [4.15, 4.56], "mean_tensile_surface_stress_averaged_over_directions_N_per_m": 1.8, "outer_atoms_move_out_from_slab_middle_A": [{"In": 0.0}, {"In": -0.22}]}, "ground_state": {"method": "r²SCAN", "program": "our DFT code", "energy_above_hull_meV_per_atom": 45, "magnetic_order_without_4f_moments": "none"}, "notes_on_the_results": {"notes": ["Another cut of this face gives 1.41 J/m², as the mean of its two sides."]}, "run_times": {"this_property": ["The learned potential PET-OMat, first guess at the structure, which DFT may not use (6 atoms): 7 s on 4 vCPUs (Intel Xeon).", "The learned potential PET-OMat, screening and relaxations of candidate slabs, 3 runs (at most 112 atoms): from 84 s (1 face) to 5.4 min (7 faces) on 16 vCPUs (AMD EPYC), summing to 8.6 min.", "Our DFT code, r²SCAN relaxation in a fixed cell, 6 runs (cell with vacuum): from 24 s (24 atoms, 49 k-points, 5 steps) to 3.3 min (60 atoms, 21 k-points, 6 steps) on 16 vCPUs (AMD EPYC), summing to 9.8 min.", "Our DFT code, r²SCAN single point, 9 runs: from 26 s (24 atoms, 121 k-points, cell with vacuum) to 3.6 min (60 atoms, 44 k-points, cell with vacuum) on 16 vCPUs (AMD EPYC), summing to 14 min.", "Our DFT code, r²SCAN single point, 2 runs (6 atoms): 74 s (1,815 k-points) and 2.6 min (2,200 k-points) on 4 vCPUs (AMD EPYC).", "Together these used 8.9 vCPU-hours.", "These runs were for 6 cuts of its faces together."]}}